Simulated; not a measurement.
{"formula": "YbFe5P3", "space_group": "Pnma", "property": "electric field gradients and quadrupole couplings", "method": {"name": "r²SCAN", "program": "dft", "known_error": "In our tests on 74 crystals, none a known magnet or with a U, 83 quadrupole couplings lay typically 10% from the measured ones, but small ones can be far off, and in four salts with nearly degenerate d orbitals Fe's Mössbauer splittings were mostly 1.6 to 3 times too large."}, "notes": ["The gradients are for atoms at rest. Vzz is the tensor's principal value of largest size. A site's number counts its element's sites in the structure's order.", "Spin–orbit coupling is left out, which can move the gradients at and beside Yb. In our tests it moved some heavy elements' by next to nothing, and Bi's in Bi₂Se₃ by over half.", "The gradients are those of the magnetic state, whose order, uneven filling of the orbitals or slight distortion can give a site a gradient or an asymmetry that the structure's symmetry forbids. Where it makes a site's atoms differ, the largest is given.", "The remaining notes are on the crystal's structure and ground state.", "r²SCAN binds trivalent Yb too weakly, by about 0.6 eV for each Yb atom beyond its usual error, and divalent YbCl₂ by 0.4, in our tests against measurement. It also puts Yb's filled 4f levels too high, which narrows the gap of a compound of divalent Yb or closes it.", "r²SCAN can give a metal moments that are too large, or that the real one lacks, and can choose the wrong order."], "caution": "Some of these results are doubtful; see the notes after them.", "values": {"sites": {"Yb": {"Vzz_1e21_V_per_m2": null}, "Fe1": {"Vzz_1e21_V_per_m2": 1.59, "asymmetry": 0.7, "Vzz_axis": "along b"}, "Fe2": {"Vzz_1e21_V_per_m2": 1.08, "asymmetry": 0.88, "Vzz_axis": "along b"}, "Fe3": {"Vzz_1e21_V_per_m2": -0.95, "asymmetry": 0.55, "Vzz_axis": "at 60° to its shortest bond (to P)"}, "Fe4": {"Vzz_1e21_V_per_m2": -4.72, "asymmetry": 0.25, "Vzz_axis": "towards a neighbouring P"}, "Fe5": {"Vzz_1e21_V_per_m2": 1.88, "asymmetry": 0.69, "Vzz_axis": "along b"}, "P1": {"Vzz_1e21_V_per_m2": -1.61, "asymmetry": 0.42}, "P2": {"Vzz_1e21_V_per_m2": -2.05, "asymmetry": 0.69}, "P3": {"Vzz_1e21_V_per_m2": 0.96, "asymmetry": 0.49}}}, "structure": {"cell": {"a": 12.232, "b": 3.607, "c": 10.744}, "sites": [["Yb", "4c", 0.2078, 0.25, 0.0891], ["Fe", "4c", 0.182, 0.25, 0.7914], ["Fe", "4c", 0.1909, 0.25, 0.3821], ["Fe", "4c", 0.4355, 0.25, 0.9634], ["Fe", "4c", 0.4766, 0.25, 0.2209], ["Fe", "4c", 0.4967, 0.25, 0.5923], ["P", "4c", 0.1172, 0.25, 0.5889], ["P", "4c", 0.3769, 0.25, 0.7625], ["P", "4c", 0.38, 0.25, 0.4166]], "relaxed_in": "r²SCAN", "starting_structure": "a calculated one from the Materials Project"}, "ground_state": {"method": "r²SCAN", "program": "dft", "energy_above_hull_meV_per_atom": 0, "magnetic_order": "antiferromagnetic"}, "notes_on_the_results": {"notes": ["In 10²¹ V/m², Vzz comes out as −3.72 (asymmetry 0.49) at Yb. That isn't given as a value, since the f shell may be partly filled, and this calculation can't be relied on for which of its orbitals are filled.", "By Löwdin's projections, Fe1's d orbitals hold 6.80 electrons, and dxy + dx²−y² − (dxz + dyz)/2 − dz² is +0.03, with z along the axis of Vzz; Fe4's d orbitals hold 6.68 electrons, and dxy + dx²−y² − (dxz + dyz)/2 − dz² is −0.14, with z along the axis of Vzz; Fe5's d orbitals hold 6.81 electrons, and dxy + dx²−y² − (dxz + dyz)/2 − dz² is +0.04, with z along the axis of Vzz. These counts move charge from anions to cations, so they compare only between sites with like neighbours, and to about 0.03 electron. A positive imbalance makes Vzz more positive, but uneven p orbitals, which aren't counted, often outweigh it.", "At P1, P2 and P3, a coarser mesh of k-points may change the gradient by up to a quarter, or by 0.04 × 10²¹ V/m² where it is small.", "Where the asymmetry is near 1, Vzz's sign and axis say little.", "The remaining notes are on the crystal's structure and ground state.", "Spin–orbit coupling takes the ground state's density of states at the Fermi level from 0.50 to 0.63 per eV per atom."]}, "run_times": {"this_property": ["r²SCAN single point with electric field gradients, 2 runs (36 atoms, spin-polarised): 3.9 min (108 k-points) and 12 min (240 k-points) on 16 vCPUs.", "r²SCAN single point (36 atoms, 180 k-points, spin-polarised): 18 min on 16 vCPUs (Intel Xeon).", "Together these used 8.8 vCPU-hours."]}}